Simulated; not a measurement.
{"material": "Li(110) on Mo-ended Mo₃Si(001) (A15 structure)", "family": "metal films on silicides and a germanide", "design": {"metal": "Li(110)", "substrate": "Mo3Si(001):Mo"}, "interface": "Li(110) on Mo-ended Mo₃Si(001) (A15 structure)", "metal_structure": "bcc", "model": "A clean film on a clean face, at 0 K. It is strained to a common cell with at least six of its atoms to a layer, and never to a smaller one or a multiple of that, even where the two lattices match, so it usually meets the face at many different sites. The work of adhesion is the work to part them, or twice the metal's surface energy if that is less. The contact angle follows from it by the Young–Dupré equation.", "method": "r²SCAN+rVV10 with PAW at 450 eV, in the DFT code. The learned potential PET-MAD searched for the face's reconstruction and the film's placing, and DFT relaxed the lowest that it found, with the ceramic's lower half held and the film's outer layers rigid. There is no dipole correction. Each material's crystal and surface energy, and an insulator's band edges, were calculated once beforehand, and aren't among this design's timed runs.", "check_against_measurements": {"summary": "No measurement of wetting was found for these crystals, so the values are unchecked. On insulating oxides and halides, the same method's changes were 0.73 J/m² off, against 0.84 for predicting none.", "properties": {}}, "warnings": ["This face's ending names its highest atoms, or an ionic crystal's highest cation, which needn't make up its whole outer plane."], "caution": "Some of these results are doubtful; see the notes after them.", "work_of_adhesion_J_per_m2": 1.1, "work_to_part_J_per_m2": 2.24, "work_to_part_before_sides_relax_J_per_m2": 2.8, "work_to_part_by_PET_MAD_J_per_m2": 2.0, "given_back_as_sides_relax_J_per_m2": {"film": 0.55, "ceramic": 0.02}, "contact_angle_degrees": 0, "metal_surface_energy_J_per_m2": 0.55, "ceramic_surface_energy_mean_of_both_faces_J_per_m2": 3.13, "first_layer_above_highest_ceramic_atom_angstrom": 1.33, "first_layer_to_nearest_ceramic_atom": {"Li–Mo": {"least_angstrom": 2.84, "mean_angstrom": 2.88, "film_atoms": 14, "film_atoms_near_the_least": 14, "near_means_within_angstrom": 0.35}, "Li–Si": {"least_angstrom": 2.5, "mean_angstrom": 3.12, "film_atoms": 14, "film_atoms_near_the_least": 9, "near_means_within_angstrom": 0.35}}, "in_the_top_angstrom_of_a_cell_of_the_bare_face": "1 Mo and 1 Si", "area_angstrom2": 118.8, "film_principal_strains": [0.0022, -0.0079], "angle_as_laid_between_film_shortest_in_plane_bond_and_face_shortest_repeat_degrees": 35.5, "k_mesh": [5, 1, 1], "crystals": ["Mo₃Si is indexed in Pm-3n, with a = 4.874 Å, as DFT relaxed it. It started from the Crystallography Open Database's entry 1539541, which PET-MAD relaxed first."], "structure_relaxed_by_PET_MAD": {"cell_angstrom": [[4.874, 0.0, 0.0], [0.0, 24.37, 0.0], [0.0, 0.0, 28.092]], "elements": ["Mo", "Mo", "Mo", "Mo", "Mo", "Mo", "Mo", "Mo", "Mo", "Mo", "Si", "Si", "Si", "Si", "Si", "Mo", "Mo", "Mo", "Mo", "Mo", "Mo", "Mo", "Mo", "Mo", "Mo", "Mo", "Mo", "Mo", "Mo", "Mo", "Si", "Si", "Si", "Si", "Si", "Mo", "Mo", "Mo", "Mo", "Mo", "Mo", "Mo", "Mo", "Mo", "Mo", "Mo", "Mo", "Mo", "Mo", "Mo", "Si", "Si", "Si", "Si", "Si", "Mo", "Mo", "Mo", "Mo", "Mo", "Mo", "Mo", "Mo", "Mo", "Mo", "Mo", "Mo", "Mo", "Mo", "Mo", "Si", "Si", "Si", "Si", "Si", "Mo", "Mo", "Mo", "Mo", "Mo", "Li", "Li", "Li", "Li", "Li", "Li", "Li", "Li", "Li", "Li", "Li", "Li", "Li", "Li", "Li", "Li", "Li", "Li", "Li", "Li", "Li", "Li", "Li", "Li", "Li", "Li", "Li", "Li", "Li", "Li", "Li", "Li", "Li", "Li", "Li", "Li", "Li", "Li", "Li", "Li", "Li", "Li", "Li", "Li", "Li", "Li", "Li", "Li", "Li", "Li", "Li", "Li", "Li", "Li", "Li", "Li"], "positions_angstrom": [[1.236, 24.369, 5.65], [1.236, 4.873, 5.65], [1.236, 9.747, 5.65], [1.236, 14.621, 5.65], [1.236, 19.495, 5.65], [3.637, 0.001, 5.65], [3.637, 4.875, 5.65], [3.637, 9.749, 5.65], [3.637, 14.623, 5.65], [3.637, 19.497, 5.65], [2.436, 2.437, 5.5], [2.436, 7.311, 5.5], [2.436, 12.185, 5.5], [2.436, 17.059, 5.5], [2.436, 21.933, 5.5], [4.874, 2.437, 6.526], [4.874, 7.311, 6.526], [4.874, 12.185, 6.526], [4.874, 17.059, 6.526], [4.874, 21.934, 6.526], [2.437, 3.648, 7.917], [2.437, 8.522, 7.917], [2.437, 13.396, 7.917], [2.437, 18.27, 7.917], [2.437, 23.144, 7.917], [2.437, 1.226, 7.917], [2.437, 6.1, 7.917], [2.437, 10.974, 7.917], [2.437, 15.848, 7.917], [2.437, 20.722, 7.917], [4.874, -0.0, 7.918], [4.874, 4.874, 7.918], [4.874, 9.748, 7.918], [4.874, 14.622, 7.918], [4.874, 19.496, 7.918], [0.0, 2.437, 9.074], [0.0, 7.311, 9.074], [0.0, 12.185, 9.074], [0.0, 17.059, 9.074], [0.0, 21.933, 9.074], [1.218, 0.004, 10.341], [1.214, 4.873, 10.329], [1.218, 9.744, 10.341], [1.216, 14.619, 10.336], [1.217, 19.498, 10.336], [3.658, 0.002, 10.34], [3.658, 4.872, 10.326], [3.658, 9.745, 10.34], [3.657, 14.618, 10.337], [3.657, 19.498, 10.337], [2.438, 2.439, 10.341], [2.438, 7.313, 10.343], [2.439, 12.184, 10.346], [2.439, 17.062, 10.342], [2.439, 21.94, 10.346], [4.876, 2.44, 11.57], [4.876, 7.306, 11.57], [4.878, 12.177, 11.585], [4.877, 17.058, 11.577], [4.878, 21.94, 11.585], [2.425, 3.667, 12.726], [2.444, 8.512, 12.747], [2.436, 13.394, 12.74], [2.438, 18.279, 12.736], [2.443, 23.162, 12.748], [2.447, 1.232, 12.744], [2.428, 6.076, 12.727], [2.446, 10.952, 12.746], [2.441, 15.834, 12.735], [2.441, 20.719, 12.739], [4.881, 0.007, 12.815], [4.862, 4.876, 12.773], [4.881, 9.745, 12.814], [4.875, 14.613, 12.797], [4.875, 19.508, 12.796], [0.038, 2.433, 13.906], [0.033, 7.327, 13.906], [-0.001, 12.17, 13.93], [-0.003, 17.065, 13.912], [0.007, 21.957, 13.93], [0.329, 4.886, 15.319], [2.552, 6.882, 15.418], [1.27, 9.62, 15.109], [3.682, 9.698, 15.154], [2.402, 12.178, 15.422], [3.686, 14.594, 15.105], [1.216, 14.662, 15.076], [2.489, 17.068, 15.431], [1.213, 19.467, 15.074], [3.682, 19.531, 15.1], [2.415, 21.95, 15.43], [3.679, 24.436, 15.158], [1.271, 24.503, 15.111], [2.558, 2.901, 15.416], [0.214, 2.67, 17.211], [2.806, 4.897, 17.651], [0.21, 7.111, 17.225], [2.696, 8.618, 17.748], [0.3, 10.388, 17.598], [2.775, 11.885, 17.923], [0.26, 13.466, 17.467], [2.687, 15.289, 17.789], [0.152, 17.075, 17.085], [2.684, 18.893, 17.787], [0.254, 20.736, 17.424], [2.777, 22.315, 17.937], [0.303, 23.815, 17.61], [2.702, 25.568, 17.751], [0.454, 4.9, 20.136], [2.891, 6.641, 20.136], [0.454, 8.382, 20.136], [2.891, 10.122, 20.136], [0.454, 11.863, 20.136], [2.891, 13.604, 20.136], [0.454, 15.344, 20.136], [2.891, 17.085, 20.136], [0.454, 18.826, 20.136], [2.891, 20.567, 20.136], [0.454, 22.308, 20.136], [2.891, 24.048, 20.136], [0.454, 25.789, 20.136], [2.891, 3.159, 20.136], [0.454, 3.159, 22.592], [2.891, 4.9, 22.592], [0.454, 6.641, 22.592], [2.891, 8.382, 22.592], [0.454, 10.122, 22.592], [2.891, 11.863, 22.592], [0.454, 13.604, 22.592], [2.891, 15.344, 22.592], [0.454, 17.085, 22.592], [2.891, 18.826, 22.592], [0.454, 20.567, 22.592], [2.891, 22.308, 22.592], [0.454, 24.048, 22.592], [2.891, 25.789, 22.592]]}, "structure_relaxed_by_DFT": {"cell_angstrom": [[4.874, 0.0, 0.0], [0.0, 24.37, 0.0], [0.0, 0.0, 28.092]], "elements": ["Mo", "Mo", "Mo", "Mo", "Mo", "Mo", "Mo", "Mo", "Mo", "Mo", "Si", "Si", "Si", "Si", "Si", "Mo", "Mo", "Mo", "Mo", "Mo", "Mo", "Mo", "Mo", "Mo", "Mo", "Mo", "Mo", "Mo", "Mo", "Mo", "Si", "Si", "Si", "Si", "Si", "Mo", "Mo", "Mo", "Mo", "Mo", "Mo", "Mo", "Mo", "Mo", "Mo", "Mo", "Mo", "Mo", "Mo", "Mo", "Si", "Si", "Si", "Si", "Si", "Mo", "Mo", "Mo", "Mo", "Mo", "Mo", "Mo", "Mo", "Mo", "Mo", "Mo", "Mo", "Mo", "Mo", "Mo", "Si", "Si", "Si", "Si", "Si", "Mo", "Mo", "Mo", "Mo", "Mo", "Li", "Li", "Li", "Li", "Li", "Li", "Li", "Li", "Li", "Li", "Li", "Li", "Li", "Li", "Li", "Li", "Li", "Li", "Li", "Li", "Li", "Li", "Li", "Li", "Li", "Li", "Li", "Li", "Li", "Li", "Li", "Li", "Li", "Li", "Li", "Li", "Li", "Li", "Li", "Li", "Li", "Li", "Li", "Li", "Li", "Li", "Li", "Li", "Li", "Li", "Li", "Li", "Li", "Li", "Li", "Li"], "positions_angstrom": [[1.236, 24.369, 5.65], [1.236, 4.873, 5.65], [1.236, 9.747, 5.65], [1.236, 14.621, 5.65], [1.236, 19.495, 5.65], [3.637, 0.001, 5.65], [3.637, 4.875, 5.65], [3.637, 9.749, 5.65], [3.637, 14.623, 5.65], [3.637, 19.497, 5.65], [2.436, 2.437, 5.5], [2.436, 7.311, 5.5], [2.436, 12.185, 5.5], [2.436, 17.059, 5.5], [2.436, 21.933, 5.5], [4.874, 2.437, 6.526], [4.874, 7.311, 6.526], [4.874, 12.185, 6.526], [4.874, 17.059, 6.526], [4.874, 21.934, 6.526], [2.437, 3.648, 7.917], [2.437, 8.522, 7.917], [2.437, 13.396, 7.917], [2.437, 18.27, 7.917], [2.437, 23.144, 7.917], [2.437, 1.226, 7.917], [2.437, 6.1, 7.917], [2.437, 10.974, 7.917], [2.437, 15.848, 7.917], [2.437, 20.722, 7.917], [4.874, -0.0, 7.918], [4.874, 4.874, 7.918], [4.874, 9.748, 7.918], [4.874, 14.622, 7.918], [4.874, 19.496, 7.918], [0.0, 2.437, 9.074], [0.0, 7.311, 9.074], [0.0, 12.185, 9.074], [0.0, 17.059, 9.074], [0.0, 21.933, 9.074], [1.218, 0.002, 10.36], [1.209, 4.876, 10.343], [1.218, 9.746, 10.358], [1.216, 14.621, 10.352], [1.216, 19.498, 10.352], [3.662, 0.004, 10.362], [3.66, 4.875, 10.339], [3.662, 9.744, 10.36], [3.666, 14.621, 10.352], [3.666, 19.498, 10.352], [2.435, 2.434, 10.329], [2.434, 7.315, 10.327], [2.44, 12.181, 10.335], [2.439, 17.059, 10.328], [2.44, 21.936, 10.335], [4.874, 2.438, 11.556], [4.874, 7.312, 11.554], [4.88, 12.181, 11.57], [4.88, 17.059, 11.563], [4.88, 21.938, 11.57], [2.419, 3.675, 12.707], [2.443, 8.514, 12.753], [2.443, 13.401, 12.739], [2.443, 18.284, 12.732], [2.445, 23.17, 12.752], [2.443, 1.235, 12.757], [2.419, 6.075, 12.708], [2.446, 10.95, 12.751], [2.444, 15.835, 12.733], [2.444, 20.718, 12.738], [4.881, -0.005, 12.894], [4.844, 4.875, 12.818], [4.882, 9.754, 12.891], [4.88, 14.615, 12.863], [4.881, 19.503, 12.862], [0.046, 2.411, 13.872], [0.054, 7.34, 13.869], [0.004, 12.172, 13.902], [0.012, 17.059, 13.885], [0.006, 21.945, 13.902], [0.507, 4.878, 15.257], [2.588, 6.883, 15.42], [1.268, 9.644, 15.118], [3.67, 9.687, 15.139], [2.422, 12.185, 15.428], [3.678, 14.613, 15.087], [1.23, 14.656, 15.07], [2.484, 17.062, 15.437], [1.227, 19.462, 15.069], [3.678, 19.504, 15.083], [2.426, 21.927, 15.428], [3.67, 24.428, 15.144], [1.267, 24.472, 15.121], [2.583, 2.877, 15.425], [0.211, 2.778, 17.31], [2.779, 4.886, 17.657], [0.21, 7.036, 17.257], [2.672, 8.573, 17.778], [0.222, 10.308, 17.614], [2.685, 11.838, 17.933], [0.176, 13.414, 17.396], [2.605, 15.249, 17.778], [0.112, 17.079, 17.14], [2.604, 18.926, 17.773], [0.173, 20.78, 17.363], [2.685, 22.353, 17.93], [0.225, 23.886, 17.637], [2.673, 25.603, 17.78], [0.423, 4.902, 20.114], [2.86, 6.643, 20.114], [0.423, 8.384, 20.114], [2.86, 10.125, 20.114], [0.423, 11.866, 20.114], [2.86, 13.606, 20.114], [0.423, 15.347, 20.114], [2.86, 17.088, 20.114], [0.423, 18.828, 20.114], [2.86, 20.569, 20.114], [0.423, 22.31, 20.114], [2.86, 24.051, 20.114], [0.423, 25.792, 20.114], [2.86, 3.162, 20.114], [0.423, 3.162, 22.57], [2.86, 4.902, 22.57], [0.423, 6.643, 22.57], [2.86, 8.384, 22.57], [0.423, 10.125, 22.57], [2.86, 11.866, 22.57], [0.423, 13.606, 22.57], [2.86, 15.347, 22.57], [0.423, 17.088, 22.57], [2.86, 18.828, 22.57], [0.423, 20.569, 22.57], [2.86, 22.31, 22.57], [0.423, 24.051, 22.57], [2.86, 25.791, 22.57]]}, "work_of_adhesion_is_capped": "The calculated work to part is larger than the metal's own work of cohesion, so the work of adhesion is the latter. The work to part is the interface's, and a margin of under about 0.1 J/m² doesn't settle which would break first.", "notes_on_the_results": {"warnings": ["The first layer's atoms have moved sideways against one another by 1.0 Å in rms, so that layer has turned or rearranged under the rest of the film, and the results are for that structure. In PET-MAD this placing takes 2.00 J/m² to part, against a median of 1.99 for all 16."]}, "run_times": ["search of a film's placings with PET-MAD (136 atoms): 104 s on 16 vCPUs (Intel Xeon).", "r²SCAN+rVV10 relaxation of a slab, 6 runs (56 to 136 atoms): 27 to 1,261 s each on 16 vCPUs (AMD EPYC, Intel Xeon)."]}